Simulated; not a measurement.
{"formula": "CaZn2Sb2", "space_group": "P-3m1", "property": "point defect", "of": {"defect": "Li on Ca's site"}, "method": {"name": "r²SCAN+rVV10 supercell at one k-point, searched from several starting structures in PBEsol, corrected for its size, and set against HSE06's band edges", "program": "VASP 6.6.1, with our DFT code for the band edges and the permittivity, and pydefect 0.10.1 for the correction", "known_error": "Twenty-four acceptors' levels were 0.26 eV from measured ones on average, and mostly too deep; formation energies were 0.5 eV off for Schottky and Frenkel pairs, nearly all in halides, and a like calculation of neutral oxygen vacancies was 0.8 eV off."}, "notes": ["Charges from +1 to −1 were calculated, in a supercell of 50 atoms whose images lie 10.7 Å apart. There, at one mean-value k-point, away from Γ, VASP relaxed eight defect structures with PBEsol, and then, with r²SCAN+rVV10, the best at each charge that the defect held. A relaxation stops, often at its first step in the second functional, once it is predicted to gain under 4 meV more in the first or 8 meV in the second, and that gain is counted. One that runs out of steps may have up to 50 meV left. The size correction (after Kumagai and Oba) uses a static permittivity of 19 to 22 by axis, from our DFT code's perturbation theory with r²SCAN. That functional gives this crystal a direct gap of only 0.16 eV, so the permittivity is a rough one, from a coarse k-mesh that avoids the points of high symmetry.", "Only the nearest neighbours are listed, so longer bonds may be left out.", "The remaining notes are on the crystal's structure and ground state.", "With spin–orbit coupling a gap in r²SCAN+rVV10 is usually too narrow, so it needn't be nearer the real one than the gap without."], "caution": "The crystal's structure or ground state is in some doubt; see the notes after the results.", "structure": {"cell": {"a": 4.42, "c": 7.413}, "sites": [["Ca", "1a", 0, 0, 0], ["Zn", "2d", "1/3", "2/3", 0.3684], ["Sb", "2d", "1/3", "2/3", 0.7422]], "relaxed_in": "r²SCAN+rVV10", "starting_structure": "a measured one from the Crystallography Open Database"}, "values": {"host_band_gap_eV": 0.5, "stable_charges": [0, -1], "transition_levels": [{"charges": "0/-1", "above_valence_band_eV": 0.01, "below_conduction_band_eV": 0.49, "kind": "shallow acceptor"}], "formation_energy_with_fermi_level_at_valence_band_top_eV": {"0": 0.15, "-1": 0.16}, "formation_energy_with_fermi_level_in_mid_gap_eV": -0.09, "growth_for_these_energies": {"favours_the_defect": "most", "chemical_potentials_from_elements_at_0_K_eV": {"Li": -1.2, "Ca": -2.54}, "in_equilibrium_with": ["solid ZnSb from the Materials Project", "solid LiZnSb from the Materials Project"]}}, "ground_state": {"method": "r²SCAN+rVV10", "program": "our DFT code", "energy_above_hull_meV_per_atom": 0, "magnetic_order": "none"}, "notes_on_the_results": {"notes": ["Aligned by the mean electrostatic potential, HSE06's valence-band top lies 0.13 eV below r²SCAN+rVV10's, and its conduction-band bottom 0.24 eV above r²SCAN+rVV10's, whose gap is 0.14 eV with the supercell's settings. Spin–orbit coupling is left out, and may narrow that gap by up to a few tenths of an eV. Unless it is said below, a deep level stays put while those edges move, so its depth changes by that edge's shift.", "The level (0/−1) is shallow: no deeper state of its hole was found by a search that began in PBEsol, and a hydrogen-like model with a calculated band mass of 0.27 free-electron masses binds it by under 0.01 eV.", "At a charge of −1, it has 6 Sb at 3.08 to 3.19 Å and 6 Zn at 3.69 to 3.75 Å, where Ca had 6 Sb at 3.19 Å and 6 Zn at 3.74 Å.", "With the Fermi level less than 0.34 eV below the conduction-band bottom its energy is below zero, so it would form until it had pushed the Fermi level back.", "The remaining notes are on the crystal's structure and ground state.", "In r²SCAN+rVV10, a gap as narrow as this crystal's is often half the real one, or less."]}, "run_times": {"this_property": ["Our DFT code, r²SCAN single point, 2 runs (5 atoms): 6 s (75 k-points) and 7 s (375 k-points) on 4 vCPUs (AMD EPYC).", "Our DFT code, r²SCAN single point with band energies, 3 runs (5 atoms, 240 k-points): from 7 s (bands at 3 k-points) to 18 s (bands at 139 k-points) on 4 vCPUs, summing to 33 s.", "Our DFT code, HSE06 single point (5 atoms, 144 k-points): 20 s on 16 vCPUs (AMD EPYC).", "Our DFT code, HSE06 single point with band energies (5 atoms, 144 k-points, bands at 4 k-points): 43 s on 16 vCPUs (AMD EPYC).", "Our DFT code, r²SCAN single point with band energies (5 atoms, 196 k-points, bands at 4 k-points): 7 s on 4 vCPUs (AMD EPYC).", "Our DFT code, r²SCAN DFPT permittivity and Born charges with their ground state (5 atoms, 75 k-points): 2.3 min on 4 vCPUs (AMD EPYC).", "Our DFT code, r²SCAN DFPT Γ-point phonons with their ground state (5 atoms, 75 k-points): 4.5 min on 4 vCPUs (AMD EPYC).", "pydefect, finite-size charge corrections, 7 runs: 2 s each on 4 vCPUs (AMD EPYC), summing to 14 s.", "Its runs, timed or not, include those on the perfect crystal, and any on an element, but not those behind its hull of competing phases."]}}